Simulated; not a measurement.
{"formula": "Bi2Te2O5(TeO3)2", "space_group": "P2_1/c", "property": "relaxed structure and formation energy", "method": {"name": "r²SCAN", "program": "dft", "known_error": "On oxides and halides in our tests, it missed measured formation enthalpies by 0.07 eV per atom and volumes by 1% on average. Its competing phases and elements may have used one too. Put on one zero, their energies agreed within 0.13 meV per atom in nine of ten, but about one magnetic run in fifty ended in another state."}, "notes": ["A learned potential took the relaxation's first steps, and DFT finished it. No distortion of lower symmetry was looked for, except any that an order of spins or orbitals brings, so the crystal may be unstable against one.", "The values with spin–orbit coupling rest on a further run, with no atom moved. All the others leave it out. In our tests on four compounds of Pb, formation energies lay 0.12 eV per atom below measured enthalpies on average without the coupling, and 0.03 below with it.", "The hull is built from a list of measured and predicted phases of these elements, in the same method. Most of those were relaxed by a learned potential and then loosely by DFT, which in a few left the potential's cell as it was.", "Without spin–orbit coupling, which lowers free atoms of Tl, Pb, Bi and Po, the cohesive energy is too high.", "A label such as Bi1 counts that element's sites, in the structure's order.", "The formation energy is relative to rhombohedral Bi, trigonal Te and O₂ molecules.", "Our list of phases has no other structure of this formula, so none was compared.", "Without spin–orbit coupling, the gap in r²SCAN of a compound of Pb, Bi or Po can be far wider than the real one, as it is in PbTe and Bi₂Te₃.", "With spin–orbit coupling a gap in r²SCAN is usually too narrow, so it needn't be nearer the real one than the gap without."], "caution": "Some of these results are doubtful; see the notes after them.", "values": {"formation_energy_eV_per_atom": -1.173, "energy_above_hull_meV_per_atom": 0, "cohesive_energy_eV_per_atom": 3.81, "band_gap_eV": 3.32, "gap_is_direct": false, "least_direct_gap_eV": 3.41, "density_g_per_cm3": 6.9, "volume_Å3_per_atom": 15.64, "magnetic_order": "none", "formation_energy_with_spin_orbit_eV_per_atom": -1.099, "band_gap_with_spin_orbit_eV": 3.05, "least_direct_gap_with_spin_orbit_eV": 3.05, "dimensions_of_bonding": 3, "is_polar": false, "nearest_neighbours_Å": {"Te–O": 1.87, "Bi–O": 2.2}, "neighbours": {"Bi1": "7 O at 2.20 to 2.80 Å", "Bi2": "8 O at 2.23 to 2.90 Å", "Te1": "3 O (1 at 1.88, 1 at 1.89 and 1 at 1.91 Å) [TeO₃ trigonal pyramid]", "Te2": "4 O (3 at 1.87 to 1.97 and 1 at 2.36 Å)", "Te3": "4 O (3 at 1.87 to 1.99 and 1 at 2.46 Å) [TeO₃ trigonal pyramid]", "Te4": "4 O (2 at 1.87, 1 at 2.08 and 1 at 2.26 Å)", "O1, O2, O10 and O11": "1 Te at 1.87 to 1.97 Å and 2 Bi (1 at 2.20 to 2.42 and 1 at 2.61 to 2.86 Å)", "O3 and O8": "1 Te at 1.90 to 1.99 Å and 2 Bi at 2.23 to 2.48 Å", "O4": "2 Te at 1.89 and 2.26 Å (138° apart) and 1 Bi at 2.90 Å", "O5": "2 Te at 1.91 and 2.08 Å (146° apart)", "O6": "1 Te at 1.87 Å and 1 Bi at 2.36 Å (Te–O–Bi 137°)", "O7": "2 Te at 1.87 and 2.46 Å and 1 Bi at 2.51 Å", "O9": "2 Te at 1.87 and 2.36 Å (134° apart)"}, "shortest_distances_of_other_pairs_Å": {"Bi–Bi": 3.69}, "lowest_mixture_of_other_formulas": [{"formula": "Bi2O(TeO3)2", "space_group": "Pbcn", "share_of_atoms": 0.647, "formation_energy_eV_per_atom": -1.228, "structure_is_from": "the Materials Project"}, {"formula": "TeO2", "space_group": "P4_32_12", "share_of_atoms": 0.353, "formation_energy_eV_per_atom": -1.056, "structure_is_from": "the Materials Project"}], "energy_above_that_mixture_meV_per_atom": -6}, "measured": ["Measured at an unlisted temperature: a = 6.991 Å, b = 7.959 Å, c = 19.548 Å and β = 105.69° (Rossell et al., Australian Journal of Chemistry, 1992; COD 1000427). The relaxed volume is 1.6% larger. In the measured cell, the relaxed fractional coordinates put every atom within 0.08 Å of its measured place.", "Measured on Bi2Te4O11 (chekhovichite, P21): density 7.005 g/cm³ (from X-ray cell).", "Measured on Bi2Te4O11 (chekhovichite, P21): density 6.88 g/cm³ (measured specific gravity).", "Measured: volume 15.40 Å³/atom (diffraction)."], "structure": {"cell": {"a": 7.019, "b": 8.015, "c": 19.64, "beta": 105.76}, "sites": [["Bi", "4e", 0.143, 0.1183, 0.0778], ["Bi", "4e", 0.347, 0.6106, 0.915], ["Te", "4e", 0.0351, 0.1643, 0.2542], ["Te", "4e", 0.1827, 0.6431, 0.0722], ["Te", "4e", 0.3395, 0.1197, 0.926], ["Te", "4e", 0.4874, 0.0846, 0.7424], ["O", "4e", 0.0571, 0.6762, 0.9702], ["O", "4e", 0.0637, 0.6466, 0.3444], ["O", "4e", 0.0991, 0.0717, 0.958], ["O", "4e", 0.2062, 0.5226, 0.7666], ["O", "4e", 0.2077, 0.154, 0.7493], ["O", "4e", 0.2439, 0.169, 0.3925], ["O", "4e", 0.321, 0.6544, 0.5836], ["O", "4e", 0.3673, 0.519, 0.0373], ["O", "4e", 0.3856, 0.6033, 0.1885], ["O", "4e", 0.4616, 0.1724, 0.0218], ["O", "4e", 0.4765, 0.224, 0.6649]], "relaxed_in": "r²SCAN", "before_relaxation": {"source": "a measured one from the Crystallography Open Database", "space_group": "P2_1/c", "cell": {"a": 6.991, "b": 7.959, "c": 19.548, "beta": 105.69}, "sites": [["Bi", "4e", 0.1424, 0.118, 0.0784], ["Bi", "4e", 0.35, 0.61, 0.9142], ["Te", "4e", 0.0308, 0.1605, 0.254], ["Te", "4e", 0.1786, 0.6392, 0.0718], ["Te", "4e", 0.3398, 0.1194, 0.9257], ["Te", "4e", 0.4879, 0.0904, 0.7452], ["O", "4e", 0.0497, 0.672, 0.9707], ["O", "4e", 0.0698, 0.645, 0.3448], ["O", "4e", 0.1027, 0.071, 0.9587], ["O", "4e", 0.2015, 0.525, 0.7635], ["O", "4e", 0.2033, 0.153, 0.7493], ["O", "4e", 0.2404, 0.169, 0.3924], ["O", "4e", 0.3145, 0.659, 0.5845], ["O", "4e", 0.3655, 0.52, 0.0365], ["O", "4e", 0.3888, 0.604, 0.1908], ["O", "4e", 0.4633, 0.17, 0.0223], ["O", "4e", 0.4751, 0.223, 0.6651]]}}, "notes_on_the_results": {"notes": ["Through its 7 O, Bi1 shares edges with 3 Bi and 1 Te, and corners with 6 Te. Through its 8 O, Bi2 shares edges with 3 Bi and 2 Te, and corners with 5 Te. Through its 3 to 4 O, each Te shares an edge with 0 to 1 Bi, and corners with 1 to 4 Bi and 1 to 3 Te (Te–O–Te 125 to 146°).", "The relaxed crystal is itself among the listed phases, one from the Materials Project, and the Materials Project or the COD lists a sample in its space group.", "No moments survive from a start with parallel spins.", "The band gap is indirect, from a point near k = (0.5, 0.12, 0) to the zone-boundary point k = (0.5, 0.5, −0.5). The least direct gap lies at a point near k = (0.46, 0.32, −0.64). Here k is in the reciprocal axes of the conventional cell.", "Its band edges weren't searched for again with spin–orbit coupling, so its gap with that may be too wide."]}, "run_times": {"relaxation_and_ground_state": ["The learned potential PET-MAD, first guess at the structure, which DFT may not use (68 atoms): 13 s on 4 vCPUs (Intel Xeon).", "r²SCAN single point, 3 runs (68 atoms): from 9 s (9 k-points) to 37 s (40 k-points) on 16 vCPUs (AMD EPYC), summing to 77 s.", "r²SCAN relaxation (68 atoms, 12 k-points, 9 steps): 45 s on 16 vCPUs (AMD EPYC).", "r²SCAN single point with band energies, 3 runs (68 atoms, 12 k-points): from 30 s (bands at 21 k-points) to 75 s (bands at 54 k-points) on 16 vCPUs (AMD EPYC), summing to 2.6 min.", "r²SCAN+SOC single point with band energies (68 atoms, 9 k-points, bands at 16 k-points): 1.7 min on 16 vCPUs (AMD EPYC).", "Together these used 1.7 vCPU-hours."]}}